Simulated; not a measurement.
{"formula": "PtSn2", "space_group": "Pnnm", "property": "optical response and colour of a metal", "method": {"name": "r²SCAN", "program": "dft", "known_error": "In our tests on 21 metals, its reflectance near 633 nm missed the measured one by 4 percentage points in the median, but by 19 to 28 in copper, TiN and AuAl₂, and in an earlier test by 38 in VN."}, "notes": ["The spectrum is that of independent particles, without local fields or spin–orbit coupling. The free electrons' damping isn't calculated, but taken as 0.1 eV. The transitions between bands are smeared by 0.1 eV, and their lifetimes, which would smooth peaks and dips, are left out.", "A reflectance is a flat surface's at normal incidence, and the colour is that of its mirror reflection in daylight. They and ε are means over polarisations. The film is free-standing and has that mean ε, and the sunlight is AM1.5G. The sphere is far smaller than the wavelength, and a value for a range is a mean over photon energy. The dip is the lowest clear local minimum from 390 to 750 nm, and its place is only rough.", "The lowest plasmon is taken as the first energy at which ε₁ rises through zero with an ε₂ under 2, or under 5 if that zero is sharp. The strongest peak of energy loss can lie far higher. Over 8 eV ε₁ often grazes zero, so the plasmon can be many eV wide, and another zero could have counted. Its energy hasn't been tested against measurement."], "values": {"unscreened_plasma_energy_of_free_electrons_eV": 6.19, "least_unscreened_plasma_energy_over_polarisations_eV": 5.83, "polarisation_of_plasmon_and_onset": "along b", "lowest_plasmon_eV": 14.31, "interband_onset_eV": null, "reflectance_percent": {"450 nm": 54, "550 nm": 44, "633 nm": 46, "650 nm": 47}, "permittivity_at_633_nm": {"ε1": 1.3, "ε2": 12}, "dip_in_reflectance": {"wavelength_nm": 580, "reflectance_percent": 44}, "interband_ε2": {"0.5 eV": 54, "0.75 eV": 31, "1 eV": 22, "1.25 eV": 16, "1.5 eV": 11, "2 eV": 12, "3 eV": 18, "5 eV": 6.4}, "colour_CIELAB": {"L*": 73, "a*": 3, "b*": -9, "C*": 9}, "sunlight_absorbed_by_an_opaque_piece_percent": 37, "daylight_through_a_10_nm_film_percent": 30, "width_of_hyperbolic_range_eV": 0.0, "absorption_of_a_small_sphere_in_water_um2_per_um3": {"400 to 700 nm": 14, "700 to 1350 nm": 7.3}, "mean_interband_ε2_from_800_to_2500_nm": 24}, "structure": {"cell": {"a": 5.885, "b": 6.634, "c": 3.62}, "sites": [["Pt", "2a", 0, 0, 0], ["Sn", "4g", 0.2005, 0.3639, 0]], "relaxed_in": "r²SCAN", "starting_structure": "a calculated one from the Alexandria database"}, "ground_state": {"method": "r²SCAN", "program": "dft", "energy_above_hull_meV_per_atom": 24, "magnetic_order": "none"}, "notes_on_the_results": {"notes": ["The free electrons' plasma energy is 6.19 eV (6.1 along a, 6.6 along b and 5.8 along c). The plasmon is given for light polarised along b, where the crystal conducts best. That polarisation's ε₁ first rises through zero at 2.09 eV, but with an ε₂ of 10 that is too damped to count as a plasmon. The lowest zero that is sharp, or has little loss, is the plasmon at 14.31 eV.", "Up to 8 eV, the mean ε₂ of the transitions between bands has a local peak of 21 at 2.7 eV. For light polarised along b, the ε₂ of the transitions between bands is already over 1 at 0.3 eV, the lowest energy that is looked at, so no onset is given. A clear window, in which it stays under 1 just above the plasmon, is looked for only where the plasmon lies under 5 eV.", "At 633 nm, by axis, ε is 5.7 + 11i along a, −3.9 + 9.8i along b and 2.1 + 16i along c. Depending on the polarisation, it reflects 38% along a, 52% along b and 48% along c, a contrast of 14 points.", "Between 0.5 and 5 eV, a small sphere of it in water absorbs with its most prominent peak at 1.71 eV, where its cross-section for each volume is 16 μm² per μm³ and ε is −2.2 + 8.2i for the polarisation that absorbs most. By 5 eV that cross-section has risen further, to 81. The sphere's plasmon needs ε₁ near −3.5 and a small ε₂.", "From 2.63 eV to 3.09 eV, ε₁ is negative for one polarisation and positive for another, and that is the widest of several such stretches. But to count as hyperbolic it has to be larger in size than ε₂ in both, and no such range is 0.05 eV wide. Within that stretch it comes nearest at 2.72 eV, where ε is 2.5 + 21i along a, −5.5 + 24i along b and 3.9 + 18i along c.", "The remaining notes are on the crystal's structure and ground state.", "The crystal lies 24 meV per atom above another structure of this formula, a measured one (COD 1539835) in space group Fm-3m."]}, "run_times": {"this_property": ["r²SCAN single point with independent-particle optics (6 atoms, 432 k-points, 216-point k-mesh for the optics, 98 bands, k·p interpolation between the k-points): 83 s on 4 vCPUs (Intel Xeon)."]}}